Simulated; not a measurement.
{"formula": "La3Ag4In2", "space_group": "C2/m", "property": "relaxed structure and formation energy", "method": {"name": "r²SCAN", "program": "dft", "known_error": "On alloys and other crystals with few anions or none in our tests, it missed measured formation enthalpies by 0.05 eV per atom and volumes by 1.5% on average. Its competing phases and elements may have used any of our builds. Put on one zero, their energies agreed within 0.13 meV per atom in nine of ten, but about one magnetic run in fifty ended in another state."}, "notes": ["A learned potential took the relaxation's first steps, and DFT finished it. No distortion of lower symmetry was looked for, except any that an order of spins or orbitals brings, so the crystal may be unstable against one.", "The hull is built from a list of measured and predicted phases of these elements, in the same method. Most of those were relaxed by a learned potential and then loosely by DFT, which in a few left the potential's cell as it was.", "In our tests the cohesive energies of 22 transition metals missed by 0.4 eV per atom on average, and a compound carries its elements' errors in proportion.", "The states at the Fermi level are averaged over about 0.1 eV.", "A label such as La1 counts that element's sites, in the structure's order.", "The formation energy is relative to double hcp La, fcc Ag and tetragonal In.", "Our list of phases has no other structure of this formula, so none was compared."], "values": {"formation_energy_eV_per_atom": -0.426, "energy_above_hull_meV_per_atom": 38, "cohesive_energy_eV_per_atom": 3.54, "band_gap_eV": 0.0, "states_at_fermi_level_per_eV_per_atom": 0.76, "unenhanced_sommerfeld_coefficient_mJ_per_K2_per_mol_of_atoms": 1.8, "density_g_per_cm3": 7.71, "volume_Å3_per_atom": 25.79, "magnetic_order": "none", "dimensions_of_bonding": 3, "is_polar": false, "nearest_neighbours_Å": {"Ag–In": 2.82, "Ag–Ag": 2.83, "La–Ag": 3.21}, "neighbours": {"La1": "8 Ag (4 at 3.37, 2 at 3.45 and 2 at 3.55 Å), 4 In at 3.52 Å and 2 La at 3.80 Å", "La2": "8 Ag at 3.21 to 3.52 Å, 4 In (1 at 3.36, 2 at 3.38 and 1 at 3.44 Å) and 2 La at 3.66 and 3.80 Å", "Ag1": "3 In (2 at 2.82 and 1 at 3.17 Å), 1 Ag at 2.90 Å and 6 La at 3.30 to 3.55 Å", "Ag2": "2 Ag at 2.83 Å, 1 In at 2.84 Å and 6 La at 3.21 to 3.45 Å", "In": "4 Ag (2 at 2.82, 1 at 2.84 and 1 at 3.17 Å) and 6 La at 3.36 to 3.52 Å"}, "lowest_mixture_of_other_formulas": [{"formula": "LaAgIn", "space_group": "Imm2", "share_of_atoms": 0.667, "formation_energy_eV_per_atom": -0.546, "structure_is_from": "Alexandria"}, {"formula": "LaAg2", "space_group": "Imma", "share_of_atoms": 0.333, "formation_energy_eV_per_atom": -0.3, "structure_is_from": "the Materials Project"}], "energy_above_that_mixture_meV_per_atom": 38}, "structure": {"cell": {"a": 11.421, "b": 4.852, "c": 9.27, "beta": 115.36}, "sites": [["La", "2a", 0, 0, 0], ["La", "4i", 0.3475, 0, 0.3188], ["Ag", "4i", 0.0814, 0, 0.4154], ["Ag", "4i", 0.2806, 0, 0.9458], ["In", "4i", 0.3645, 0, 0.6986]], "relaxed_in": "r²SCAN", "before_relaxation": {"source": "a calculated one from the Alexandria database", "space_group": "C2/m", "cell": {"a": 11.364, "b": 4.921, "c": 9.351, "beta": 117.22}, "sites": [["La", "2a", 0, 0, 0], ["La", "4i", 0.3428, 0, 0.3225], ["Ag", "4i", 0.076, 0, 0.4103], ["Ag", "4i", 0.2826, 0, 0.948], ["In", "4i", 0.3707, 0, 0.7044]]}}, "notes_on_the_results": {"notes": ["The relaxed crystal is itself among the listed phases, one from Alexandria.", "No lower state came from starting with parallel spins."]}, "run_times": {"relaxation_and_ground_state": ["The learned potential PET-MAD, first guess at the structure, which DFT may not use (9 atoms): 13 s on 4 vCPUs (AMD EPYC).", "r²SCAN single point, 2 runs (9 atoms): 16 s (144 k-points, light settings) and 27 s (50 k-points, spin-polarised) on 4 vCPUs (AMD EPYC).", "r²SCAN single point, 3 runs (9 atoms): from 11 s (144 k-points, spin-polarised, light settings) to 14 s (400 k-points) on 16 vCPUs (AMD EPYC), summing to 38 s.", "r²SCAN relaxation (9 atoms, 192 k-points, 5 steps): 13 s on 16 vCPUs (AMD EPYC).", "r²SCAN single point with band energies (9 atoms, 192 k-points, bands at 298 k-points): 24 s on 16 vCPUs (AMD EPYC).", "Together these used 24 vCPU-minutes."]}}